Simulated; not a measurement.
{"material": "amorphous Ga₂₅Ge₁₄Se₆₁", "nominal_atomic_percent": {"Ga": 25.0, "Ge": 14.0, "Se": 61.0}, "how_its_cells_were_made": "A learned potential (a NEP) cooled 6 melts of about 100 atoms (starting temperature 1200 K) at 0.7 K/ps, under 0.3 GPa, and another, PET-MAD, annealed them. VASP, in r²SCAN+rVV10 without spin, then relaxed each glass's atoms and volume at 0 K. The melts were cooled under a load, which was chosen to bring six trial glasses near their measured densities. So fast a quench leaves more disorder than a real glass has, and the composition may really crystallise or unmix.", "cell": "Number 1 of 6. One cell's values scatter about the glass's.", "atoms_in_the_cell": {"Ga": 24, "Ge": 14, "Se": 60}, "structure": {"method": "A learned potential's quench, last relaxed in r²SCAN+rVV10 by our DFT code.", "cubic_cell_side_angstrom": 13.622, "positions_angstrom": {"Ga": [[8.79, 9.56, 10.23], [8.66, 13.2, 11.06], [5.14, 0.44, 7.2], [4.99, 6.17, 10.27], [11.0, 2.9, 6.99], [6.62, 0.5, 4.6], [2.46, 0.27, 9.53], [10.37, 8.62, 3.99], [11.09, 9.7, 13.56], [4.45, 4.83, 0.45], [0.14, 11.03, 8.26], [8.79, 3.19, 4.42], [12.36, 1.29, 3.14], [13.55, 8.17, 2.53], [1.12, 9.45, 12.66], [5.51, 10.94, 12.8], [13.1, 0.55, 8.41], [7.46, 2.23, 7.8], [5.54, 0.62, 10.69], [2.77, 1.67, 13.39], [3.28, 9.31, 2.27], [6.16, 7.89, 13.38], [1.29, 8.84, 5.83], [9.9, 12.61, 3.93]], "Ge": [[11.94, 4.76, 11.5], [3.68, 6.51, 7.32], [12.88, 5.9, 5.43], [6.51, 8.18, 7.5], [12.3, 8.1, 10.11], [1.46, 13.16, 5.91], [3.32, 2.24, 3.75], [2.88, 5.89, 3.83], [1.35, 5.01, 12.08], [10.14, 13.08, 0.52], [2.61, 12.52, 0.76], [7.68, 10.28, 4.76], [7.62, 4.93, 12.53], [10.1, 3.06, 1.18]], "Se": [[0.43, 12.67, 10.13], [1.74, 7.98, 0.9], [4.33, 0.46, 1.17], [10.47, 1.26, 4.79], [2.89, 4.21, 5.44], [6.6, 9.3, 11.45], [5.99, 10.3, 6.35], [13.27, 9.67, 4.32], [6.61, 13.09, 12.57], [11.26, 8.04, 1.77], [1.01, 8.22, 10.62], [12.93, 3.58, 5.84], [11.12, 1.71, 8.97], [11.7, 5.86, 9.41], [8.87, 3.98, 6.79], [6.63, 2.65, 3.69], [4.53, 12.63, 9.09], [3.35, 8.18, 4.53], [9.1, 10.95, 0.43], [8.71, 8.13, 8.28], [0.87, 0.26, 13.61], [13.01, 10.95, 13.12], [10.67, 6.68, 5.38], [6.13, 3.29, 13.35], [4.28, 13.56, 4.99], [7.65, 1.72, 10.22], [8.67, 1.13, 1.38], [7.33, 5.6, 10.31], [11.85, 9.63, 8.41], [11.74, 12.59, 2.33], [5.55, 9.69, 1.34], [8.8, 11.69, 9.3], [5.17, 2.73, 7.7], [0.38, 5.83, 3.22], [3.08, 11.18, 12.35], [0.99, 0.96, 3.86], [3.22, 5.02, 9.24], [2.23, 10.4, 7.36], [2.28, 3.82, 0.71], [4.21, 6.75, 12.54], [3.5, 1.91, 11.06], [9.99, 10.69, 5.45], [7.92, 6.59, 0.57], [4.66, 8.3, 9.02], [12.69, 12.59, 6.6], [7.61, 0.02, 6.77], [10.84, 0.07, 12.03], [7.56, 12.26, 3.25], [6.09, 6.16, 6.45], [7.97, 8.27, 3.66], [12.89, 6.05, 13.17], [4.87, 5.9, 2.53], [0.65, 6.87, 7.03], [10.4, 8.27, 11.68], [12.38, 2.6, 1.18], [1.59, 1.57, 7.68], [9.75, 3.66, 12.4], [13.56, 3.1, 11.23], [2.17, 11.34, 2.71], [9.81, 4.69, 2.89]]}}, "density": {"method": "The volume that VASP's r²SCAN+rVV10 gave after the learned potential's quench.", "known_error": "It was about 4% under the measured density in 32 chalcogenide glasses and films.", "g_per_cm3": 4.88}, "thermal_conductivity": {"method": "Calculated by the harmonic theory of Allen and Feldman, in r²SCAN+rVV10 without spin, by our plane-wave PAW DFT code. That relaxed the cell's atoms again at its volume, to 0.003 eV/Å, and found its force constants by perturbation theory, at 420 eV and Γ. They were interpolated to 4×4×4 wavevectors, with the long-ranged forces of the Born charges. A mode's diffusivity sums its couplings to the others by the heat flux, and we gave that sum's delta function a Gaussian's standard deviation of 0.47 meV, which is four spacings of the lower half of the modes. The modes have Bose–Einstein statistics, and the structure is frozen at every temperature. Anharmonicity, the long free paths of sound waves, any electrons' heat and a film's interfaces are left out.", "known_error": "It usually reads low, and it failed its check on changes. For about 35 chalcogenide glasses and films at room temperature, it gave a median of about 0.75 of the measured value, and 0.6 to 1.15 for eight in ten. Most bulk selenides read about 0.7, as did Ge₂Sb₂Te₅, the best-measured film, while one laboratory's films and two Te-rich glasses mostly read high. It followed the changes among bulk Ge–Ga–Se glasses, but among like tellurides it did worse than assuming none. Other temperatures are unchecked, and many such glasses soften or crystallise below 600 K.", "at_300_k_w_per_m_k": 0.21, "along_x_y_and_z_at_300_k_w_per_m_k": [0.216, 0.214, 0.2], "by_temperature_w_per_m_k": {"100 K": 0.18, "150 K": 0.197, "200 K": 0.204, "250 K": 0.208, "300 K": 0.21, "400 K": 0.213, "500 K": 0.214, "600 K": 0.214}}, "dielectric_response": {"method": "Perturbation theory in r²SCAN+rVV10 by our DFT code, on one shifted k-point, with the ions' part from the harmonic modes at Γ. One soft mode can dominate that part in a cell.", "known_error": "These weren't checked against measurements, and defect levels in a quenched cell's gap can inflate them. In 99 chalcogenide cells the electronic constant was a median 6% above that of a method in VASP, and the static one 9%. In this cell, the program warned that the k-points may be too few for this response.", "electronic_dielectric_constant": 7.98, "static_dielectric_constant": 13.5, "mean_born_charges_e": {"Ga": 2.6, "Ge": 2.63, "Se": -1.65}}, "run_times": ["r²SCAN+rVV10 relaxation, perturbation theory with a field and Allen–Feldman sums in our DFT code (98 atoms): 2,517 s on 16 vCPUs (AMD EPYC)."]}